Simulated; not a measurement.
{"formula": "BaPdZnGa2", "space_group": "I-4m2", "property": "plasma frequency and Fermi velocity", "method": {"name": "r²SCAN", "program": "The DFT code and BoltzTraP2 26.3.1", "known_error": "In our tests on 28 metals, its plasma frequencies missed the measured ones by 13% in the median and were mostly too high, most of all in the magnets Fe and FeSn, at 1.7 and 2.6 times the measured."}, "notes": ["BoltzTraP2 interpolated the bands from 452 irreducible k-points. The sums over the Fermi surface are at 300 K, without spin–orbit coupling. The plasma frequency is Drude's, unscreened. All electrons are taken to have one mean free path λ, which isn't calculated. Correlations that make electrons heavier are left out."], "structure": {"cell": {"a": 4.582, "c": 10.396}, "sites": [["Ba", "2a", 0, 0, 0], ["Pd", "2c", 0, 0.5, 0.25], ["Zn", "2d", 0, 0.5, 0.75], ["Ga", "4e", 0, 0, 0.3635]], "relaxed_in": "r²SCAN", "starting_structure": "a calculated one from the Alexandria database"}, "values": {"plasma_frequency_eV": 4.44, "rms_fermi_velocity_1e5_m_per_s": 6.53, "resistivity_times_mean_free_path_1e-16_ohm_m2": 17.7, "lowest_plasma_frequency_eV": 4.29, "highest_plasma_frequency_eV": 4.51, "resistivity_times_mean_free_path_along_best_axis_1e-16_ohm_m2": 15.6, "resistivity_times_mean_free_path_along_worst_axis_1e-16_ohm_m2": 24.3}, "ground_state": {"method": "r²SCAN", "program": "dft", "energy_above_hull_meV_per_atom": 56, "magnetic_order": "none"}, "notes_on_the_results": {"notes": ["The plasma frequency is 4.51 eV in the ab plane and 4.29 along c, with a root mean square of 4.44. On their own k-mesh, these sums have 0.39 states per eV and atom at the Fermi level.", "The resistivity times λ is 15.6 × 10⁻¹⁶ Ω m² in the ab plane and 24.3 along c, with a harmonic mean of 17.7."]}, "run_times": {"this_property": ["r²SCAN single point with band energies, 4 runs (5 atoms, 400 k-points): from 16 s (bands at 84 k-points) to 34 s (bands at 320 k-points) on 4 vCPUs (AMD EPYC), summing to 1.8 min.", "r²SCAN single point with band energies (5 atoms, 400 k-points, bands at 452 k-points): 11 s on 16 vCPUs (AMD EPYC).", "BoltzTraP2, band interpolation and Boltzmann transport, 3 runs (5 atoms, 4 bands): from 10 s (84 irreducible k-points) to 12 s (452 irreducible k-points) on 4 vCPUs (AMD EPYC), summing to 32 s.", "Together these used 12 vCPU-minutes."]}}